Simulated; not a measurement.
{"material": "amorphous Sn₅₈Al₂₃In₁₉ oxide", "nominal_atomic_percent": {"Al": 8.24, "In": 6.81, "O": 64.16, "Sn": 20.79}, "how_its_cells_were_made": "The learned potential PET-MAD-S 1.6 cooled 6 melts of about 101 atoms (starting temperature 3500 to 3600 K) at 76 to 80 K/ps, with its pressure corrected to DFT's, to 45% of their starting temperature, and then to 300 K in a few ps. VASP, in r²SCAN+rVV10 without spin, then relaxed each glass's atoms and volume at 0 K. Springs kept the hot anions from pairing. So fast a quench leaves more disorder than a real glass has, and the composition may really crystallise or unmix.", "cell": "Number 2 of 6. One cell's values scatter about the glass's.", "atoms_in_the_cell": {"Al": 8, "In": 6, "O": 63, "Sn": 21}, "structure": {"method": "A learned potential's quench, last relaxed in r²SCAN+rVV10 by our DFT code.", "cubic_cell_side_angstrom": 10.562, "positions_angstrom": {"Al": [[2.1, 5.96, 7.71], [4.04, 4.12, 1.98], [5.52, 6.16, 3.45], [8.37, 9.45, 0.12], [2.0, 3.97, 10.28], [7.68, 1.92, 9.54], [7.8, 7.2, 5.65], [10.44, 8.12, 7.15]], "In": [[9.87, 4.14, 8.75], [3.17, 2.55, 7.28], [0.3, 0.92, 9.55], [6.07, 0.66, 6.64], [3.83, 0.16, 4.38], [1.38, 8.21, 4.22]], "O": [[8.89, 0.59, 10.13], [10.0, 8.65, 10.55], [5.78, 4.98, 2.04], [5.29, 2.67, 7.24], [8.78, 5.53, 1.59], [7.3, 8.53, 9.51], [6.68, 0.7, 8.64], [7.15, 6.36, 4.09], [3.28, 3.57, 9.03], [2.63, 9.33, 5.55], [8.26, 2.83, 8.08], [2.54, 8.52, 2.48], [9.29, 6.1, 9.31], [6.79, 10.3, 0.73], [2.27, 1.58, 5.55], [5.26, 1.63, 4.87], [1.56, 6.18, 4.48], [4.28, 8.45, 10.36], [5.06, 2.56, 2.21], [10.56, 9.22, 5.71], [3.14, 7.38, 7.81], [8.09, 0.45, 6.04], [2.84, 3.56, 3.63], [2.53, 4.62, 6.56], [5.27, 4.56, 4.63], [0.05, 9.65, 3.17], [6.6, 5.7, 9.86], [1.88, 7.64, 0.12], [8.81, 3.39, 10.55], [0.08, 7.23, 2.13], [2.91, 3.04, 1.01], [7.92, 8.64, 4.32], [0.76, 4.75, 0.94], [0.98, 9.11, 8.13], [7.61, 3.08, 5.24], [3.67, 5.77, 2.77], [7.88, 3.19, 2.38], [0.24, 1.97, 2.0], [8.09, 8.5, 1.72], [10.39, 1.03, 7.49], [0.61, 6.54, 6.92], [10.28, 1.34, 4.81], [7.57, 0.5, 3.27], [2.44, 0.66, 8.11], [4.17, 0.53, 10.17], [6.25, 3.06, 10.17], [7.85, 5.51, 6.76], [4.55, 9.57, 8.0], [6.39, 7.59, 6.82], [1.7, 10.39, 0.12], [5.33, 9.63, 5.41], [5.42, 7.67, 2.38], [3.81, 5.33, 0.29], [2.46, 0.81, 2.9], [10.32, 3.79, 6.66], [4.78, 10.39, 2.54], [9.5, 6.75, 4.78], [10.52, 3.93, 3.83], [5.18, 5.34, 7.58], [8.75, 7.89, 7.14], [1.35, 5.4, 9.2], [0.78, 2.88, 9.51], [4.3, 6.91, 4.92]], "Sn": [[4.51, 8.14, 6.49], [6.49, 9.42, 2.57], [3.67, 7.23, 1.29], [7.21, 4.43, 0.83], [9.12, 2.15, 6.37], [6.31, 4.23, 6.34], [8.73, 7.06, 2.92], [6.57, 2.29, 3.56], [1.3, 0.05, 6.56], [3.75, 1.21, 1.38], [7.52, 6.85, 8.42], [0.04, 5.25, 5.37], [3.27, 5.16, 4.75], [5.7, 9.86, 9.69], [0.87, 9.09, 1.41], [9.85, 3.65, 1.84], [5.0, 4.48, 9.34], [0.14, 6.53, 0.13], [1.28, 2.25, 3.7], [9.1, 10.26, 4.43], [2.78, 9.29, 9.16]]}}, "density": {"method": "The volume that VASP's r²SCAN+rVV10 gave after the learned potential's quench.", "known_error": "It was 4% from the measured density (root mean square) in 45 oxide glasses and dense films.", "g_per_cm3": 6.21}, "thermal_conductivity": {"method": "Calculated by the harmonic theory of Allen and Feldman, in r²SCAN+rVV10 without spin, by our plane-wave PAW DFT code. That relaxed the cell's atoms again at its volume, to 0.003 eV/Å, and found its force constants by perturbation theory, at 500 eV and Γ. They were interpolated to 4×4×4 wavevectors, with the long-ranged forces of the Born charges. A mode's diffusivity sums its couplings to the others by the heat flux, and we gave that sum's delta function a Gaussian's standard deviation of 1.2 meV, which is four spacings of the lower half of the modes. The modes have Bose–Einstein statistics, and the structure is frozen at every temperature. Anharmonicity, the long free paths of sound waves, any electrons' heat and a film's interfaces are left out.", "known_error": "It usually reads low, and it failed its check on films. For about 55 bulk oxide glasses at room temperature, it gave a median 0.8 of the measured value, and 0.65 to 1.1 for eight in ten. About a quarter of those were measured as diffusivities, which we multiplied by our own heat capacities. For 19 oxide and nitride films the median was 0.8 too, but that range was 0.5 to 1.6, and it predicted the changes between one laboratory's films no better than assuming none. In–Zn and In–Ga–Zn oxides read 0.45 to 0.75, and no oxide of Hf or Zr could be checked. Other temperatures are nearly unchecked, and the cold values can be much lower still, as Si₃N₄'s was at 100 K.", "at_300_k_w_per_m_k": 0.834, "along_x_y_and_z_at_300_k_w_per_m_k": [0.867, 0.784, 0.851], "by_temperature_w_per_m_k": {"100 K": 0.412, "150 K": 0.57, "200 K": 0.687, "250 K": 0.773, "300 K": 0.834, "400 K": 0.911, "500 K": 0.954, "600 K": 0.98}}, "dielectric_response": {"method": "Perturbation theory in r²SCAN+rVV10 by our DFT code, on a shifted 2×2×2 mesh, with the ions' part from the harmonic modes at Γ. One soft mode can dominate that part in a cell.", "known_error": "These weren't themselves checked against measurements. In 356 oxide cells both constants were a median 2% above those of a method in VASP, whose static constant erred by about 25% against measured oxides. That one was 1.6 to 1.8 times too high for five of nine films with much La or Zr, and only 0.4 to 0.6 of the four highest measured constants, those of Nb₂O₅, SrTa₂O₆, LaLuO₃ and a bismuth borate.", "electronic_dielectric_constant": 4.06, "static_dielectric_constant": 14.7, "mean_born_charges_e": {"Al": 3.05, "In": 3.3, "O": -2.06, "Sn": 4.09}}, "run_times": ["r²SCAN+rVV10 relaxation, perturbation theory with a field and Allen–Feldman sums in our DFT code (98 atoms): 575 s on 16 vCPUs (AMD EPYC)."]}